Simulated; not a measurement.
{"formula": "Li2Pb2O3", "space_group": "P2_1/c", "property": "relaxed structure and formation energy", "method": {"name": "r²SCAN+rVV10", "program": "dft", "known_error": "On layered crystals in our tests, it missed measured formation enthalpies by 0.08 eV per atom and volumes by 1.9% on average. Its competing phases and elements may have used any of our builds. Put on one zero, their energies agreed within 0.13 meV per atom in nine of ten, but about one magnetic run in fifty ended in another state."}, "notes": ["A learned potential took the relaxation's first steps, and DFT finished it. No distortion of lower symmetry was looked for, except any that an order of spins or orbitals brings, so the crystal may be unstable against one.", "The values with spin–orbit coupling rest on a further run, with no atom moved. All the others leave it out. In our tests on four compounds of Pb, formation energies lay 0.12 eV per atom below measured enthalpies on average without the coupling, and 0.03 below with it.", "The hull is built from a list of measured and predicted phases of these elements, in the same method. Most of those were relaxed by a learned potential and then loosely by DFT, which in a few left the potential's cell as it was.", "Without spin–orbit coupling, which lowers free atoms of Tl, Pb, Bi and Po, the cohesive energy is too high.", "A label such as O1 counts that element's sites, in the structure's order.", "The formation energy is relative to bcc Li, fcc Pb and O₂ molecules.", "Our list of phases has no other structure of this formula, so none was compared.", "The gap in r²SCAN+rVV10 is typically 20 to 30% too narrow, by our tests."], "values": {"formation_energy_eV_per_atom": -1.496, "energy_above_hull_meV_per_atom": 90, "cohesive_energy_eV_per_atom": 4.07, "band_gap_eV": 2.33, "gap_is_direct": false, "least_direct_gap_eV": 2.59, "density_g_per_cm3": 6.68, "volume_Å3_per_atom": 16.91, "magnetic_order": "none", "formation_energy_with_spin_orbit_eV_per_atom": -1.437, "band_gap_with_spin_orbit_eV": 2.25, "least_direct_gap_with_spin_orbit_eV": 2.51, "dimensions_of_bonding": 2, "is_polar": false, "nearest_neighbours_Å": {"Li–O": 1.85, "Pb–O": 2.2}, "neighbours": {"Li": "3 O (1 at 1.85, 1 at 1.90 and 1 at 1.92 Å) [LiO₃, with angles of 100, 120 and 128°]", "Pb": "3 O (1 at 2.20, 1 at 2.21 and 1 at 2.26 Å) [PbO₃ trigonal pyramid]", "O1": "2 Li at 1.92 Å (180° apart) and 2 Pb at 2.21 Å", "O2": "2 Li at 1.85 and 1.90 Å (115° apart) and 2 Pb at 2.20 and 2.26 Å"}, "shortest_distances_of_other_pairs_Å": {"Li–Pb": 2.84, "Li–Li": 3.15, "Pb–Pb": 3.35}, "lowest_mixture_of_other_formulas": [{"formula": "PbO", "space_group": "P4/nmm", "share_of_atoms": 0.571, "formation_energy_eV_per_atom": -1.271, "structure_is_from": "the Materials Project"}, {"formula": "Li2O", "space_group": "Fm-3m", "share_of_atoms": 0.429, "formation_energy_eV_per_atom": -2.005, "structure_is_from": "the Materials Project"}], "energy_above_that_mixture_meV_per_atom": 90}, "structure": {"cell": {"a": 5.648, "b": 5.567, "c": 9.321, "beta": 126.14}, "sites": [["Li", "4e", 0.0863, 0.1417, 0.8477], ["Pb", "4e", 0.2811, 0.6825, 0.0614], ["O", "2a", 0, 0, 0], ["O", "4e", 0.0579, 0.5426, 0.1736]], "relaxed_in": "r²SCAN+rVV10", "before_relaxation": {"source": "a calculated one from the Alexandria database", "space_group": "P2_1/c", "cell": {"a": 5.96, "b": 5.681, "c": 9.62, "beta": 124.62}, "sites": [["Li", "4e", 0.0746, 0.1376, 0.8425], ["Pb", "4e", 0.2621, 0.6818, 0.0567], ["O", "2a", 0, 0, 0], ["O", "4e", 0.0475, 0.5422, 0.1693]]}}, "notes_on_the_results": {"notes": ["Through its 3 O, Li shares an edge with 1 Pb, and corners with 3 Li (Li–O–Li 115 to 180°) and 4 Pb. Through its 3 O, Pb shares edges with 1 Li and 1 Pb, and corners with 4 Li and 1 Pb (Pb–O–Pb 180°).", "The strongest bonds, judged by their lengths, form layers, and the shortest contact between those is Li–Pb at 3.30 Å.", "No moments survive from a start with parallel spins.", "The band gap is indirect, from the zone-boundary point k = (0.5, 0, 0) to a point near k = (0.5, 0.41, 0.01). The least direct gap lies at a point near k = (0.5, 0.36, 0.01). Here k is in the reciprocal axes of the conventional cell."]}, "run_times": {"relaxation_and_ground_state": ["The learned potential PET-MAD, first guess at the structure, which DFT may not use (14 atoms): 17 s on 4 vCPUs (AMD EPYC).", "r²SCAN+rVV10 single point, 2 runs (14 atoms): 6 s (30 k-points) and 20 s (36 k-points, spin-polarised) on 4 vCPUs (Intel Xeon).", "r²SCAN+rVV10 relaxation, 3 runs (14 atoms): from 7 s (36 k-points, 2 steps) to 15 s (160 k-points, 2 steps) on 16 vCPUs (Intel Xeon), summing to 37 s.", "r²SCAN+rVV10 single point with band energies, 2 runs (14 atoms, 36 k-points): 11 s (bands at 87 k-points) and 13 s (bands at 91 k-points) on 16 vCPUs (Intel Xeon).", "r²SCAN+rVV10 single point with band energies (14 atoms, 36 k-points, bands at 17 k-points): 8 s on 4 vCPUs (Intel Xeon).", "r²SCAN+rVV10+SOC single point with band energies (14 atoms, 30 k-points, bands at 14 k-points): 12 s on 16 vCPUs (Intel Xeon).", "Together these used 23 vCPU-minutes."]}}